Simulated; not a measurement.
{"formula": "BaAg2PdF6", "space_group": "C2/m", "property": "band gap under pressure", "method": {"name": "r²SCAN, from cells of slightly less and more volume with the shape and atoms relaxed, at 0 K", "program": "dft", "known_error": "In our tests of r²SCAN on nine mostly stiff crystals without moments, the gap's dE/d ln V was on average 1.0 eV from the measured one and its dE/dP 7 meV per GPa, though a soft crystal's error per GPa can be many times that."}, "notes": ["The remaining notes are on the crystal's structure and ground state.", "r²SCAN puts Cu's and Ag's filled d levels too high, so such a compound's gap is typically 1 to 2 eV too narrow, and can close."], "structure": {"cell": {"a": 9.145, "b": 5.772, "c": 6.689, "beta": 114.13}, "sites": [["Ag", "4i", 0.213, 0, 0.6998], ["Ba", "2a", 0, 0, 0], ["Pd", "2d", 0, 0.5, 0.5], ["F", "4e", 0.25, 0.25, 0], ["F", "8j", 0.0815, 0.2552, 0.3659]], "relaxed_in": "r²SCAN", "starting_structure": "a calculated one from the Alexandria database"}, "values": {"gap_slope_with_pressure_meV_per_GPa": -25.9, "gap_slope_with_log_volume_eV": 1.39, "least_direct_gap_slope_with_log_volume_eV": 1.29, "hydrostatic_bulk_modulus_GPa": 53.6}, "ground_state": {"method": "r²SCAN", "program": "dft", "energy_above_hull_meV_per_atom": 66, "band_gap_eV": 1.51, "magnetic_order": "none"}, "notes_on_the_results": {"notes": ["With 2% less and more volume (steps of 0.02 in ln V), and the shape and atoms relaxed, the pressure changes by +1.12 and −1.02 GPa, which is a bulk modulus of 53.6 GPa. Each 1% of volume changes a by 0.51%, b by 0.24% and c by 0.03%, and the angles too.", "The r²SCAN gap changes by −28 meV when squeezed and by +28 meV when stretched, so dE/d ln V is 1.39 eV and dE/dP is −25.9 meV per GPa.", "The least direct gap changes by −26 meV when squeezed and by +26 meV when stretched, so its dE/d ln V is 1.29 eV and its dE/dP is −24.1 meV per GPa."]}, "run_times": {"this_property": ["r²SCAN relaxation in a fixed cell, 9 runs (10 atoms, 245 k-points): from 7 s (1 step) to 14 s (3 steps) on 16 vCPUs (AMD EPYC), summing to 1.7 min.", "r²SCAN single point with band energies, 3 runs (10 atoms, 60 k-points): from 14 s (bands at 64 k-points) to 16 s (bands at 68 k-points) on 4 vCPUs (AMD EPYC), summing to 45 s.", "Together these used 30 vCPU-minutes."]}}